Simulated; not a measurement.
{"film": "amorphous In–Ga–Zn oxide (In:Ga:Zn = 3:2:1)", "defect": "an added water molecule", "series": "Water molecules in amorphous In–Ga–Zn oxide (In:Ga:Zn = 3:2:1), from site to site", "method": "Plane-wave PAW DFT in our DFT code, at the one k-point (¼, ¼, ¼) and at the film's own fixed lattice. r²SCAN found the structures, with the middle of a smooth cutoff at 330 eV in the searches and then at 540 eV. HSE06, DD-PBE0 and HISS are single points at those structures, at 510 eV. DD-PBE0 has 1/ε∞ = 0.267 of exact exchange, by the film's calculated ε∞, and HISS is a double range-separated hybrid. An even number of electrons was relaxed without spin, and then tested for a lower magnetic state in r²SCAN, but not in the hybrids. \"HSE06, relaxed\" is no single point, but has each structure converged again in HSE06. At each charge DFT relaxed starting structures about the site. Where a first round of those gave a form of the wanted sort, with an even number of electrons, a learned potential proposed more. The lowest form of that sort was taken, which needn't be the lowest in the cell. Where hops were searched, it then settled, step by step, into any lower minimum that it reaches with its charge kept, either over less than 0.2 eV or, if that minimum is no hop away, by a way no higher than its lowest hop. The film wasn't annealed about it. Only the neutral molecule was searched, whole or split into two hydroxyls. For those, each H in turn was also tried on every O within 6 Å of the chosen one, so they needn't be neighbours. The first starts lay within about 3.5 Å of the chosen O, and were followed wherever they relaxed to. No dispersion correction was added, which would lower a molecule's energy in the film. Its turning and rattling are treated as harmonic vibrations, which is crude in a wide void. A formation energy counts from the free molecule at rest. The edges are from a 2×2×2 mesh through Γ. Electrons that spread over more than a quarter of the atoms are the band's, and give no value. Atoms' charges and spins, lengths and harmonic wavenumbers are r²SCAN's, the last with all but the defect's own atoms held. A free energy adds the ideal gases, those atoms' modes and an O₂'s spin states, less the chosen O's three modes for each O of the film that those atoms include or replace, and no other change in the film's vibrations or edges. To see whether the glass itself had relaxed, each of r²SCAN's forms was undone and relaxed, which can miss a gain. A form one hop away wasn't, and may include one. It's the end of a hop that was recorded, and others may end lower. In, Ga and Zn count as bonded to O, F or N within 2.65, 2.35 and 2.5 Å, and to Cl within 0.35 more. Two anions are bonded within 2.1 Å, or 2.3 with Cl. A metal's count of O leaves out an added O₂. Its bond to O is broken or made if it passes that length by 0.15 Å on both sides. Coordinates are in Å from the middle of the defect's anions, or from the O that has most of a lone hole, as are a form's distances to the chosen site and to other forms. The film's change leaves out any atom that is added or taken out, with its bonds.", "film's_making": "The film is modelled by 8 cubic, periodic and stoichiometric cells of 174 atoms, with no surface and no hydrogen of their own. A learned potential cooled each from a melt, at 10 K/ps from 1,900 to 700 K, at no pressure. r²SCAN relaxed the cells to zero pressure, though a cube keeps a shear stress of about 1 GPa, and aged them: it put a vacancy (neutral, and +2) or a proton at each O, or a hydride beside each metal atom, relaxed, undid that and relaxed again, and kept any form that was over 0.04 eV lower with no O–O or metal–metal bond. A wider search can still find lower ones. A sputtered or ALD film isn't made so, and its structure may differ.", "known_errors": "At 30 sites of ten such defects in three compositions, r²SCAN's search was repeated with up to twice the starts and other random shakes. Of their 55 forms, 51 kept their energy within 0.05 eV. The other four differed by 0.3 to 0.5 eV (20 to 35% of r²SCAN's mean gap), two each way, so a search can miss a lower form. In cells four times as large, relaxed again in r²SCAN at the lower cutoff and with no new search, 55 formation energies moved by 0.13 eV, and 39 levels by 0.12 (root mean squares; both about 9% of that gap). Those of charged added O, of two holes and of two trapped electrons moved by up to 0.5. At the same structures, 16 r²SCAN levels differed in VASP by 0.04 eV, and 47 formation energies by 0.08 (root mean squares; 3 and 6% of that gap).", "lab_check": "No energy or level of this defect in an amorphous film was compared with a measurement, so those and their trends with composition are unchecked. In crystals, the enthalpies of making Zn(OH)₂, GaOOH and In(OH)₃ from their metals' oxides and water vapour were compared with measured ones, at 298 K and with r²SCAN's harmonic modes. HSE06's were 20% off (0.14 eV for each H₂O; a root mean square), within our bar of 0.2 eV, DD-PBE0's 19%, HISS's 18% and r²SCAN's 6%. HSE06's changes between metals were off by 97% of the measured changes (0.2 eV), which misses our bar of 50%, mostly as it binds GaOOH's water too weakly. The other hybrids' were about as far off, and r²SCAN's by 25%.", "cell": {"atoms": "In36 Ga24 Zn12 O102", "side_Å": 12.99, "film's_density_g/cm³": 6.15}, "site": "cell 3, site 88, an O that was chosen beside its cell's widest void", "cell's_gap_eV": {"r²SCAN": 1.45, "HSE06": 2.5, "DD-PBE0": 3.36, "HISS": 3.44, "HSE06, relaxed": 2.59}, "charges": [{"charge": "0", "starting_structures": "173", "it_is": "two hydroxyls", "its_anions": [{"atom": "O", "its_metals_(and_how_many_O_each_has)": "Ga at 1.88 Å (5 O), In at 2.24 Å (7 O)", "Bader_charge_e": -1.29}, {"atom": "O", "its_metals_(and_how_many_O_each_has)": "Ga at 1.98 Å (5 O), In at 2.19 Å (6 O), In at 2.37 Å (7 O)", "Bader_charge_e": -1.31}], "hydrogen": [{"nearest_O_Å": 0.989, "next_O_Å": 1.77, "between_those_O_Å": 2.73, "nearest_O's_metals": "Ga at 1.98 Å (5 O), In at 2.19 Å (6 O), In at 2.37 Å (7 O)", "other_H_Å": 4.905, "Bader_charge_e": 0.61}, {"nearest_O_Å": 0.982, "next_O_Å": 1.76, "between_those_O_Å": 2.72, "nearest_O's_metals": "Ga at 1.88 Å (5 O), In at 2.24 Å (7 O)", "other_H_Å": 4.905, "Bader_charge_e": 0.61}], "from_the_chosen_site_Å": 3.95, "film's_change": {"furthest_move": "In by 0.89 Å", "move_over_0.5_Å": "1 In, 1 Zn and 2 O", "bonds_broken": "1 In–O and 1 Zn–O", "bonds_made": "1 Zn–O"}, "atoms_within_3.5_Å_xyz": "In 0.42 -0.50 0.63; O -0.67 1.32 -0.26; O -1.79 -0.82 0.79; O 1.79 0.82 -0.79; O 0.80 -1.67 -1.21; H -2.01 -1.32 -0.03; Ga 0.31 1.65 -1.82; O 0.24 0.87 2.32; H 2.53 0.23 -1.08; O 2.40 -0.78 1.42; O -0.30 0.31 -2.95; In -0.36 2.80 1.52; O 0.42 -2.83 1.71; O -2.08 -2.02 -1.64; Ga -1.95 -0.54 -2.74; In -2.61 2.14 -0.84", "its_own_atoms'_wavenumbers_cm⁻¹": [3367, 3217, 1166, 1062, 914, 722, 551, 463, 418, 324, 309, 215], "formation_energy_eV": {"r²SCAN": -1.27, "HSE06": -1.05, "DD-PBE0": -1.1, "HISS": -1.35, "HSE06, relaxed": -1.07}, "to_add_for_a_free_energy_eV": {"against": "0.01 bar of H₂O", "100 °C": 0.86}, "lowest_form_of_the_other_sort": {"it_is": "a whole molecule", "its_anions": [{"atom": "O", "its_metals_(and_how_many_O_each_has)": "In at 2.59 Å (6 O)", "Bader_charge_e": -1.29}], "hydrogen": [{"nearest_O_Å": 1.007, "next_O_Å": 1.59, "between_those_O_Å": 2.56, "nearest_O's_metals": "In at 2.59 Å (6 O)", "other_H_Å": 1.541, "Bader_charge_e": 0.63}, {"nearest_O_Å": 0.986, "next_O_Å": 1.65, "between_those_O_Å": 2.62, "nearest_O's_metals": "In at 2.59 Å (6 O)", "other_H_Å": 1.541, "Bader_charge_e": 0.61}], "from_the_chosen_site_Å": 2.59, "film's_change": {"furthest_move": "In by 0.22 Å"}, "atoms_within_3.5_Å_xyz": "O 0.00 0.00 0.00; H 0.36 -0.63 0.67; H -0.52 0.63 0.59; O -0.98 1.41 1.90; In 1.59 1.22 -1.64; Ga -2.19 -1.40 -0.17; O 0.89 -1.93 1.54; O 0.00 0.33 -2.67; O -2.69 0.34 -0.50; O 1.35 2.64 -0.07; O -1.17 -2.40 -1.31; O 2.92 -0.03 -0.66; Zn -1.89 0.70 -2.24; O -1.99 -1.56 1.66; Zn -0.01 -1.66 -2.58; Zn 0.67 2.45 1.76; In 2.52 -1.93 0.13; Zn -1.32 -0.11 3.06; Ga -0.66 -2.82 1.87", "its_own_atoms'_wavenumbers_cm⁻¹": [3256, 2911, 1681, 1033, 888, 696, 322, 274, 186], "formation_energy_eV": {"r²SCAN": -0.54, "HSE06": -0.23, "DD-PBE0": -0.26, "HISS": -0.35, "HSE06, relaxed": -0.23}, "to_add_for_a_free_energy_eV": {"against": "0.01 bar of H₂O", "100 °C": 0.84}}}], "two_hydroxyls_over_the_whole_molecule_eV": {"r²SCAN": -0.73, "HSE06": -0.82, "DD-PBE0": -0.84, "HISS": -1.0, "HSE06, relaxed": -0.83}, "note_on_the_runs": "A run of rough relaxations has up to four, with the time of all and the steps of the longest.", "run_times": ["rough r²SCAN relaxations of a search, in our DFT code, 46 runs (174 to 177 atoms): 84 to 1,587 s each on 4 vCPUs (AMD EPYC, Intel Xeon).", "relaxations with a learned potential, and not DFT (177 atoms): 7 s on one shared H100.", "r²SCAN relaxation and single point, in our DFT code, 3 runs (174 to 177 atoms): 190 to 221 s each on 8 vCPUs (AMD EPYC).", "single points in HSE06, DD-PBE0, HISS, with the search for lower states, in our DFT code, 2 runs (177 atoms): 45 to 46 s each on one H100.", "HSE06 relaxation and single point, in our DFT code, 2 runs (177 atoms): 32 to 38 s each on one H100.", "r²SCAN force constants by finite differences, in our DFT code, 3 runs (174 to 177 atoms): 368 to 927 s each on 8 vCPUs (AMD EPYC, AMD EPYC 9755).", "the molecule H₂O in each method, with its modes, in our DFT code (3 atoms): 161 s on 8 vCPUs (AMD EPYC).", "rough r²SCAN relaxations of a search, in our DFT code (174 atoms): 66 s on 8 vCPUs (AMD EPYC).", "single points in HSE06, DD-PBE0, HISS, with the search for lower states, in our DFT code (174 atoms): 47 s on one H200.", "HSE06 relaxation and single point, in our DFT code (174 atoms): 20 s on one H200.", "single points in r²SCAN, HSE06, DD-PBE0, HISS, with the search for lower states, in our DFT code (174 atoms): 126 s on one H200.", "single points in HSE06, with the search for lower states, in our DFT code (174 atoms): 36 s on one H200."]}